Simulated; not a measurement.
{"formula": "Fe2SiO4", "space_group": "Pnma", "property": "relaxed structure and ground state", "method": {"name": "r²SCANh", "program": "dft", "in_general": "The crystal is relaxed with density functional theory in a plane-wave PAW code, using r²SCANh, a hybrid of r²SCAN with a tenth of exact exchange, with spin. DFT starts from a learned potential's guess (PET-MAD or PET-OMat) where that lies near the starting structure, and from the starting structure too where the guess goes far. A few collinear magnetic orders are tried wherever a moment survives, and the relaxation keeps the starting symmetry unless such an order lowers it. All this is at 0 K, for perfectly ordered crystals, without zero-point energy, spin–orbit coupling, a Hubbard U or long-range dispersion forces. Here r²SCAN relaxes each crystal first and searches its magnetic orders. r²SCANh then relaxes it again on a coarser k-mesh, and its energy is corrected to the usual mesh by the change that r²SCAN shows between the two. That leaves an error of about 2 meV per atom in an insulator, and up to 20 in a metal. Where both functionals give a crystal no moments and a gap of over 0.15 eV, and r²SCAN shows that the coarser mesh displaces its structure, that is corrected in the same way."}, "values": {"volume_Å3_per_atom": 10.85, "density_g_per_cm3": 4.46, "formation_energy_eV_per_atom": -2.18, "band_gap_eV": 2.01, "least_direct_gap_eV": 2.07, "magnetic_order": "antiferromagnetic", "net_spin_moment_μB_per_formula_unit": 0.0, "largest_atomic_spin_moment_μB": 3.47}, "structure": {"cell": {"a": 10.422, "b": 6.058, "c": 4.81}, "sites": [["Fe", "4a", 0, 0, 0], ["Fe", "4c", 0.2197, 0.25, 0.4847], ["Si", "4c", 0.4023, 0.25, 0.9317], ["O", "4c", 0.0466, 0.25, 0.7084], ["O", "4c", 0.4094, 0.25, 0.269], ["O", "8d", 0.1665, 0.5354, 0.2915]], "relaxed_in": "r²SCANh", "starting_structure": "a measured one from the Crystallography Open Database", "before_relaxation": {"space_group": "Pnma", "cell": {"a": 10.471, "b": 6.086, "c": 4.818}, "sites": [["Fe", "4a", 0, 0, 0], ["Fe", "4c", 0.22, 0.25, 0.4853], ["Si", "4c", 0.4025, 0.25, 0.9292], ["O", "4c", 0.0471, 0.25, 0.7076], ["O", "4c", 0.4072, 0.25, 0.2687], ["O", "8d", 0.1637, 0.5383, 0.2884]]}}, "measured": ["Measured at 293 K: a = 10.471 Å, b = 6.086 Å and c = 4.818 Å (Smyth, American Mineralogist 60, 1092, 1975; COD 9000469). The relaxed volume is 1.1% smaller. In the measured cell, the relaxed fractional coordinates put every atom within 0.04 Å of its measured place."], "notes_on_the_results": {"notes": ["Relaxed Fe₂SiO₄: space group Pnma, 28 atoms in the primitive cell, 10.85 Å³ per atom, 4.46 g/cm³", "Neighbours: Fe1 has 6 O (2 at 2.10, 2 at 2.12 and 2 at 2.24 Å) [FeO₆ octahedron, angles 72 to 108°]. Fe2 has 6 O at 2.04 to 2.30 Å [FeO₆ octahedron, uneven bonds, angles 69 to 116°]. Si has 4 O (1 at 1.62, 2 at 1.63 and 1 at 1.65 Å) [SiO₄ tetrahedron, angles 103 to 116°]. O1 has 1 Si at 1.65 Å and 3 Fe (1 at 2.10 and 2 at 2.12 Å). O2 has 1 Si at 1.62 Å and 3 Fe (2 at 2.10 and 1 at 2.23 Å). O3 has 1 Si at 1.63 Å and 3 Fe (1 at 2.04, 1 at 2.24 and 1 at 2.30 Å). The shortest Fe–Si distance is 2.76 Å, Fe–Fe 3.03 Å and Si–Si 3.71 Å.", "Formation energy: −2.180 eV per atom, from ferromagnetic bcc Fe (space group Im-3m), Si (space group Fd-3m) and O₂ molecules.", "Magnetism: antiferromagnetic, with no net moment. Spins are parallel out to 3.29 Å, and opposed in all of the Fe1–Fe2 pairs at 3.60 Å and in all at 3.70 Å. The spins form alternating (001) layers, 2.4 Å apart. The moments within atomic spheres, whose radii are about 0.4 of each atom's shortest bond and so grow with it, are Fe1 ±3.47, Fe2 ±3.43, O1 ±0.04, O2 ±0.10 μB. r²SCAN searched the magnetic orders from 38 collinear starts, and its best with opposed spins was then relaxed in r²SCANh, as were parallel spins. In r²SCANh it lies 18.0 meV per Fe below them. In r²SCAN itself, the best order with opposed spins lies 24 meV per Fe below parallel spins.", "r²SCAN had relaxed the crystal to 10.85 Å³ per atom.", "Band gap (r²SCANh): 2.01 eV, indirect, from the zone-boundary point k = (0, 0, 0.5) to Γ. The least direct gap is 2.07 eV, at Γ. On this structure r²SCAN's gap is 0.43 eV, from the zone-boundary point k = (0, 0, 0.5) to the zone-boundary point k = (0.5, 0, 0), and its least direct gap is 0.49 eV. Here k is in the reciprocal axes of the conventional cell."]}, "run_times": {"this_calculation": ["The learned potential PET-OMat, first guess at the structure, which DFT may not use (28 atoms): 15 s on 4 vCPUs (AMD EPYC).", "r²SCAN single point, 8 runs (28 atoms): from 13 s (40 k-points, light settings) to 84 s (40 k-points, spin-polarised, light settings) on 4 vCPUs, summing to 8.3 min.", "r²SCAN single point, 39 runs (spin-polarised): from 12 s (28 atoms, 40 k-points, light settings) to 85 s (28 atoms, 126 k-points) on 16 vCPUs, summing to 22 min.", "r²SCAN single point (28 atoms, 120 k-points, spin-polarised): 1.8 min on 32 vCPUs (Intel Xeon).", "r²SCAN relaxation, 2 runs (28 atoms, 72 k-points, spin-polarised): 2.5 min (7 steps) and 2.8 min (6 steps) on 16 vCPUs.", "r²SCAN relaxation (28 atoms, 72 k-points, spin-polarised, 9 steps): 9.7 min on 32 vCPUs (AMD EPYC).", "r²SCAN relaxation, with its SCF unconverged (28 atoms, 72 k-points, spin-polarised): 2.0 min on 16 vCPUs (AMD EPYC).", "r²SCANh single point, 5 runs (28 atoms, spin-polarised): from 4.0 min (30 k-points) to 14 min (32 k-points) on 16 vCPUs, summing to 41 min.", "PBEsol+U single point, 4 runs (28 atoms, 8 k-points, spin-polarised): 13 to 26 s each on 4 vCPUs (AMD EPYC), summing to 77 s.", "PBEsol+U search for the lowest filling of the orbitals, 2 runs (28 atoms, 8 k-points, spin-polarised, light settings): 40 to 87 s each on 4 vCPUs (AMD EPYC).", "r²SCANh relaxation, 2 runs (28 atoms, 32 k-points, spin-polarised, 4 steps): 18 to 19 min each on 16 vCPUs (AMD EPYC).", "r²SCAN single point with band energies, 2 runs (28 atoms, 126 k-points, spin-polarised): 71 s (bands at 35 k-points) and 92 s (bands at 150 k-points) on 16 vCPUs (AMD EPYC).", "r²SCANh single point with band energies (28 atoms, 30 k-points, bands at 2 k-points, spin-polarised): 6.9 min on 16 vCPUs (Intel Xeon).", "Together these used 38 vCPU-hours."]}}